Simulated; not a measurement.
{"formula": "CuCdSnO4", "space_group": "Imma", "property": "refractive index and optical absorption", "method": {"name": "r²SCAN by independent particles, moved to HSE06's gap, without excitons, local fields, phonons or spin–orbit coupling", "program": "dft", "known_error": "We have no test on magnets, and in our tests on 54 other crystals with direct gaps over 1.2 eV, it missed the refractive index measured below the gap by 3% on average."}, "notes": ["The onsets share the error of HSE06's gap. In our tests on nine magnetic oxides of copper, HSE06's gap was always wider than the measured one, by 1.4 eV on average.", "The remaining notes are on the crystal's structure and ground state.", "r²SCAN can choose the wrong magnetic order, or give one to a crystal that really has none."], "caution": "Some of these results are doubtful; see the notes after them.", "values": {"refractive_index_at_long_wavelengths": 2.02, "electronic_permittivity": 4.09, "refractive_index_at_589_nm": 2.1, "refractive_index_at_589_nm_by_polarisation": {"along a": 2.14, "along b": 2.13, "along c": 2.04}, "birefringence_at_long_wavelengths": 0.085, "birefringence_at_589_nm": 0.106, "abbe_number": null, "onset_of_direct_absorption_at_1_per_μm_eV": 3.11, "onset_above_band_gap_eV": 0.6, "onset_of_direct_absorption_at_10_per_μm_eV": 3.35, "direct_absorption_at_589_nm_per_μm": 0, "efficiency_of_an_ideal_solar_cell_0.5_μm_thick_by_direct_absorption_percent": 4.1}, "structure": {"cell": {"a": 5.926, "b": 6.254, "c": 9.653}, "sites": [["Cu", "4c", 0.25, 0.25, 0.25], ["Cd", "4e", 0, 0.25, 0.6589], ["Sn", "4a", 0, 0, 0], ["O", "8h", 0, 0.0423, 0.2157], ["O", "8i", 0.2272, 0.25, 0.9902]], "relaxed_in": "r²SCAN", "starting_structure": "a calculated one from the Alexandria database"}, "ground_state": {"method": "r²SCAN", "program": "dft", "energy_above_hull_meV_per_atom": 36, "magnetic_order": "antiferromagnetic"}, "notes_on_the_results": {"notes": ["Every transition is moved up by 1.53 eV, which makes the least direct gap 2.52 eV, as in HSE06. That is also its band gap.", "The transition across r²SCAN's least direct gap is forbidden or nearly so: its Kane energy 2|p|²/m is under 0.01 eV. The first transition at that point whose mean Kane energy is 1 eV or more lies 1.50 eV higher.", "Direct absorption that is under 1 per μm, but can still matter in a thick piece, begins at the least direct gap of 2.52 eV.", "Some polarisation reaches 1 per μm at 3.07 eV, and at 3.16 eV all of them do, a spread of 0.09 eV. By axis, it is first reached at 3.12 eV along a, 3.16 eV along b and 3.07 eV along c.", "Up to 10 eV, the mean ε₂, smoothed by 0.1 eV, has peaks of 1.8 at 3.5 eV, 3.1 at 4.8 eV and 2.4 at 6.6 eV.", "The mean index rises by 0.0779 from 656 to 486 nm, for an Abbe number of 14.1, which doesn't count, since the crystal absorbs at or near those wavelengths.", "Sunlight (AM1.5G) offers 6.0 mA/cm² above the band gap of 2.52 eV, of which a film 500 nm thick on a mirror, with no reflection at its front, absorbs 2.0. With only the radiative loss of a perfect absorber with that gap, a film's efficiency would be 4.1%. That is as uncertain as the absorption near the edge.", "The shift exceeds the gap that it corrects, so the strength of the absorption near the edge is uncertain. Where that absorption is strong, the index is uncertain too, even at long wavelengths. In a magnet one shift for all transitions is crude, and those within an ion's own shell, which colour many such crystals, are missing. Its magnetic order, with its orbitals, has less symmetry than the given structure, and so adds to any difference between polarisations. Domains, or warmth, would average that part out.", "The order of its spins splits polarisations that the given structure makes alike, so the spread of the onsets is unsure, and the birefringence may owe something to that order.", "The remaining notes are on the crystal's structure and ground state.", "Without a U, the gap in r²SCAN of a compound with moments on an open d shell can be several times too narrow."]}, "run_times": {"this_property": ["HSE06 single point with band energies (28 atoms, 30 k-points, bands at 5 k-points, spin-polarised): 3.0 min on 16 vCPUs (Intel Xeon).", "r²SCAN single point with independent-particle optics (28 atoms, 128 k-points, 64-point k-mesh for the optics, 233 bands, k·p interpolation between the k-points, spin-polarised): 1.9 min on 16 vCPUs (Intel Xeon).", "r²SCAN single point with independent-particle optics (28 atoms, 128 k-points, 1 k-point for the optics, 36 empty bands, spin-polarised): 1.7 min on 16 vCPUs (Intel Xeon).", "Together these used 1.8 vCPU-hours."]}}